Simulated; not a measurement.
{"what": "the Ge 2p and O 1s XPS lines at a defect", "defect": "a vacancy of O", "place": "0.1 Å into the amorphous GeO₂ from interface 2, Ge(001) under GeO₂", "stack": "GeO₂ on Ge(001)", "series": ["XPS lines: the O vacancy in a stack of GeO₂ on Ge(001), by its depth at interface 2, Ge(001) under GeO₂"], "model": "The clean cell has 193 atoms and is 11.4 × 11.4 Å in the plane. It repeats 18 Å of Ge and 11 Å of amorphous GeO₂, with no vacuum. In the plane the Ge has r²SCAN's lattice constant (a = 5.677 Å). The film is one small, fully bonded network of about 3.6 g/cm³, which stands in for the glass. The channel's atoms with one, two and three bonds to O number 4, 4 and 0 at interface 1, and 1, 4 and 3 at interface 2. The cell is one of 48 networks that were annealed by switching bonds under a model of springs, with six H atoms on chosen sorts of site. The learned potential PET-MAD relaxed the lowest, and r²SCAN chose among eight for a low energy, a clean gap, a small field in the channel and a usual density. The cell was aged until 47 anneals and pushes with PET-MAD proposed nothing that r²SCAN put 0.01 eV lower. r²SCAN then relaxed its atoms and its period. A real interface has many local structures, and this is only one.", "method": "XPS binding energies by ΔSCF in VASP 6.6.1, with plane waves to 420 eV and PAW potentials, in the screened hybrid HSE06, the meta-GGA r²SCAN and the GGA PBEsol, each self-consistent. A binding energy is the total energy with one core electron taken from one atom, less the ground state's, with the atoms held. The valence electrons relax about the hole. The hole is spherical and has no spin, and the other core electrons are frozen, so there are no multiplets, spin–orbit splittings, satellites or widths. The structures were relaxed beforehand in our DFT code's HSE06. The runs have the one k-point (¼, ¼, ¼). The electron leaves the cell, and the hole's periodic images are removed by this study's own solution of Komsa and Pasquarello's model, with the layers' calculated optical permittivities. That leaves a lone hole at its nearest interface, with the thick layer on each side going on for ever, and with any layer of under 8.5 Å between them as it is. No layer has free carriers. The defect has the lowest form that a search found near its site, from starts that were built by rule or proposed by learned potentials. It's named as it was built, and its bonds show what it became. Only a few of the added and near atoms have a hole. Most near ones were picked for a bond to an added atom or for the largest change of their potential in our DFT code, so they aren't typical. Each charge has the spin that a search for lower electronic states found in our DFT code, and keeps it with the hole. Of the charges that stayed at the defect, those given are up to three that HSE06 has lowest as the Fermi level crosses the gap of Ge, with the one at its top, and the neutral one of a bare O vacancy. None under −4 was tried, and those over +4 only for some impurities and added protons. The defect's own images are removed by that model too, with static permittivities, and its cell is lined up with the clean stack at the far atoms. The PAW files are Ge_d_GW, H and O. VASP's warning from BRMIX comes once, as a charged cell's run starts from neutral atoms' densities, and is harmless there. Where mixing didn't settle, a run went on by direct minimisation, and any error from FEXCP is that first try's.", "known_errors": "Against measurements, this study's HSE06 values (r²SCAN's at metals) were off on average by 0.32 eV (28.4%) in 55 shifts of atoms at interfaces or defects (with the right sign in 50 of the 51 of 0.3 eV or more), 0.33 eV (12.1%) in 16 shifts between layers (with the right sign in 16 of the 16 of 0.3 eV or more) and 0.42 eV (42% of a typical shift of 1 eV) in 38 lines counted from another element's or from a metal's Fermi level. Our marks are 25% with nine right signs in ten for each of the first two groups, and 0.5 eV for the third. By those, the first misses. Without GeO₂'s values, whose miss led us to change Ge's PAW file, the first group was 0.29 eV (26.6%) off, and the first misses. 49 more measured values have no calculated one. A measured peak's assignment to a bonding is itself often inferred, and some were measured on another shell, as Ga's and Ge's 3d. Of the shifts in the first two groups, Ge's 5 were 0.70 eV (39%) off, too small; O's 12 were 0.50 eV (32.1%) off. As a test of the frozen core, HSE06's shifts between gas molecules were set against all-electron ΔSCF in PySCF: Ge 2p was, on average over 4 shifts, 0.04 eV (1%) too large; O 1s was, on average over 15 shifts, 0.02 eV (1%) off. In r²SCAN, a cell of twice the area moved six shifts in three clean stacks by up to 0.04 eV (4% of a shift of 1 eV), and a 4 × 4 mesh of k-points by up to 0.01. A shift between two layers includes this model's interface dipole. Its error can only be judged from the band offsets, which have the functional's own error too. In our DFT code's HSE06 its barrier for holes from Ge into amorphous GeO₂, as a mean over its interfaces, is 0.64 eV (16%) under the median of 3 laboratories' measurements, which span 0.9 eV. Over this study's defects the size checks average 0.02, 0.03 and 0.07 eV at charges 0, ±1 and ±2 (about 9, 3 and 6% of the initial-state changes), though far-reaching forms have none. At ±3 and ±4, where few have one, the correction for the defect's images averages 0.4 eV (25%). No higher charge has one, so those are the least sure. ", "notes": ["A hole and its periodic images can pull an empty level under the filled ones, and the lowest state then has electrons in that level, which sudden photoemission need not put there. Where that happened or was likely, or the run didn't settle, the value is instead that of the state which direct minimisation reaches from the ground state's orbitals, with no empty bands, of which VASP warns. That is so in HSE06 and r²SCAN for Ge125 in the clean stack, and in PBEsol for Ge124 in the clean stack and O166 in the clean stack.", "No value is given where the hole pulls an empty level under the filled ones, and draws electrons into it, which sudden photoemission need not do. That is so in PBEsol for Ge125 in the clean stack."], "conventions": "A shift is positive where the binding energy is higher, and counts from a layer's mean line in the clean stack: Ge 2p from that of the Ge and O 1s from that of the amorphous GeO₂. A mean line is that of the layer's regular inner atoms, with their mean initial state and the mean screening of up to three of them. A shift's initial-state part is that of the core's Kohn–Sham level in the ground state, and its final-state part is the rest, which comes from how the hole is screened. Each binding energy is calculated as a difference from the same line in a gas, and put on an absolute scale by the measured O 1s at 539.9 eV in H₂O (as given in Huang, J. Chem. Theory Comput., 20, 7990, 2024). A shift uses no measured value. The valence edge of Ge is its bulk's, at the layer's middle in the clean stack, in each functional's own bands, and a crystal's includes spin–orbit coupling. Its distance from this cell's last filled level is our DFT code's, with r²SCAN's for PBEsol. A measurement from the Fermi level is higher by that level's height over the edge. An IAO charge is an atom's charge in our DFT code's intrinsic atomic orbitals, in HSE06, without the hole. Atoms keep their numbers in the clean stack. A depth counts from the plane that divides two layers, which an interface's own atoms can lie on either side of. Both interfaces are Ge(001) under GeO₂. Added atoms follow the last. A change is an atom's binding energy with the defect, less its own in the clean stack. Places in Å count from the defect's centre, with z across the layers. A size check is what a cell of twice the area, relaxed again, would add to a line's initial-state part, going by the potential at that atom in our DFT code's HSE06. The values don't include it.", "mean_lines_of_the_clean_stack": [{"line": "Ge 2p", "layer": "Ge", "inner_atoms": 65, "of_which_a_hole_counts_in_the_mean": 1, "shift_eV": "the zero", "Ge 2p binding energy from the valence edge of Ge, less that of gaseous GeH₄ from the vacuum, eV": {"HSE06": -7.53, "r²SCAN": -7.45, "PBEsol": -7.22}, "standard_deviation_of_their_initial_state_shifts_in_PBEsol_eV": 0.04, "slope_of_the_layer's_initial_state_shifts_along_z_in_PBEsol_eV_per_nm": -0.03, "part of the line that is screening by the other layers, in the continuum model, eV": 0.02}, {"line": "Ge 2p", "layer": "amorphous GeO₂", "inner_atoms": 11, "of_which_a_hole_counts_in_the_mean": 3, "shift_eV": {"HSE06": 2.38, "r²SCAN": 2.33, "PBEsol": 2.14}, "Ge 2p binding energy from the valence edge of Ge, less that of gaseous GeH₄ from the vacuum, eV": {"HSE06": -5.15, "r²SCAN": -5.12, "PBEsol": -5.09}, "standard_deviation_of_their_initial_state_shifts_in_PBEsol_eV": 0.16, "slope_of_the_layer's_initial_state_shifts_along_z_in_PBEsol_eV_per_nm": -0.06, "part of the line that is screening by the other layers, in the continuum model, eV": -0.22}, {"line": "O 1s", "layer": "amorphous GeO₂", "inner_atoms": 24, "of_which_a_hole_counts_in_the_mean": 3, "shift_eV": "the zero", "O 1s binding energy from the valence edge of Ge, eV": {"HSE06": 531.34, "r²SCAN": 531.52, "PBEsol": 531.73}, "standard_deviation_of_their_initial_state_shifts_in_PBEsol_eV": 0.15, "slope_of_the_layer's_initial_state_shifts_along_z_in_PBEsol_eV_per_nm": -0.06, "part of the line that is screening by the other layers, in the continuum model, eV": -0.24}], "the_same_atoms_in_the_clean_stack": [{"atom": "Ge120", "place": "1.5 Å into the amorphous GeO₂ from interface 2", "bonds_angstrom": {"O169": 1.731, "O180": 1.731, "O179": 1.744, "O171": 1.747}, "iao_charge": 1.67, "Ge 2p shift, eV": {"HSE06": 2.07, "r²SCAN": 2.01, "PBEsol": 1.8}, "parts_of_PBEsol's_shift_eV": {"initial_state": 0.13, "final_state": 1.67}}, {"atom": "Ge1", "place": "1.5 Å into the Ge from interface 2", "bonds_angstrom": {"O179": 1.755, "O161": 1.779, "Ge10": 2.47, "Ge9": 2.475}, "iao_charge": 0.93, "Ge 2p shift, eV": {"HSE06": 0.84, "r²SCAN": 0.82, "PBEsol": 0.7}, "parts_of_PBEsol's_shift_eV": {"initial_state": 0.1, "final_state": 0.6}}, {"atom": "O171", "place": "1.1 Å into the amorphous GeO₂ from interface 2", "bonds_angstrom": {"Ge123": 1.747, "Ge120": 1.747}, "bond_angles_degrees": [148], "iao_charge": -0.86, "O 1s shift, eV": {"HSE06": -0.23, "r²SCAN": -0.23, "PBEsol": -0.23}, "parts_of_PBEsol's_shift_eV": {"initial_state": 0.05, "final_state": -0.28}}], "with_the_defect": [{"charge": "0", "net_spin_moment_mu_B": 0, "Fermi levels at which our DFT code's HSE06 has it lowest of the charges that stayed at the defect, in eV over the valence edge of Ge where that layer comes nearest, in a gap of 0.67 eV": [0.0, 0.67], "place": "0.1 Å into the amorphous GeO₂ from interface 2", "new_bonds_angstrom": {"Ge1–Ge120": 2.47}, "atoms_with_a_hole": [{"atom": "Ge120", "which": "1.4 Å from the defect's centre", "place": "1.0 Å into the amorphous GeO₂ from interface 2", "bonds_angstrom": {"O180": 1.749, "O169": 1.754, "O171": 1.764, "Ge1": 2.469}, "iao_charge": 1.32, "Ge 2p shift, eV": {"HSE06": 1.35, "r²SCAN": 1.31, "PBEsol": 1.15}, "parts_of_PBEsol's_shift_eV": {"initial_state": 0.11, "final_state": 1.04}, "change_eV": {"HSE06": -0.71, "r²SCAN": -0.7, "PBEsol": -0.65}, "parts_of_PBEsol's_change_eV": {"initial_state": -0.02, "final_state": -0.63}, "size_check_eV": 0.01}, {"atom": "Ge1", "which": "1.5 Å from the defect's centre", "place": "1.2 Å into the Ge from interface 2", "bonds_angstrom": {"O161": 1.785, "Ge120": 2.469, "Ge10": 2.485, "Ge9": 2.54}, "iao_charge": 0.44, "Ge 2p shift, eV": {"HSE06": 0.64, "r²SCAN": 0.61, "PBEsol": 0.54}, "parts_of_PBEsol's_shift_eV": {"initial_state": 0.22, "final_state": 0.32}, "change_eV": {"HSE06": -0.2, "r²SCAN": -0.21, "PBEsol": -0.17}, "parts_of_PBEsol's_change_eV": {"initial_state": 0.12, "final_state": -0.29}, "size_check_eV": 0.02}, {"atom": "O171", "which": "3.0 Å from the defect's centre", "place": "1.3 Å into the amorphous GeO₂ from interface 2", "bonds_angstrom": {"Ge123": 1.739, "Ge120": 1.764}, "bond_angles_degrees": [151], "iao_charge": -0.83, "O 1s shift, eV": {"HSE06": -0.72, "r²SCAN": -0.7, "PBEsol": -0.69}, "parts_of_PBEsol's_shift_eV": {"initial_state": -0.12, "final_state": -0.57}, "change_eV": {"HSE06": -0.49, "r²SCAN": -0.47, "PBEsol": -0.47}, "parts_of_PBEsol's_change_eV": {"initial_state": -0.17, "final_state": -0.3}, "size_check_eV": 0.0}], "near_atoms_angstrom": {"Ge120": [0.83, -0.48, -0.96], "Ge1": [0.67, 0.53, 1.29], "O180": [0.15, 0.61, -2.15], "O169": [-0.02, -2.01, -1.09], "O161": [1.82, 1.83, 0.86], "O171": [2.46, -1.06, -1.29], "Ge9": [-1.15, 1.63, 2.67], "O143": [-2.63, -2.1, -0.09], "Ge130": [-1.62, -2.59, -1.44], "Ge10": [1.68, -1.2, 2.76], "Ge107": [0.24, 1.49, -3.64], "O149": [-2.79, 2.38, -1.72], "H102": [2.9, -2.98, 0.09], "O177": [-2.28, -2.06, -2.94], "Ge4": [2.49, -3.2, 1.54], "Ge123": [4.17, -1.03, -1.0], "Ge8": [-3.03, -2.93, 1.41]}, "PBEsol's initial-state changes of the near atoms' lines, with no hole, eV": {"Ge120 2p": -0.02, "Ge1 2p": 0.12, "O180 1s": -0.13, "O169 1s": -0.01, "O161 1s": 0.01, "O171 1s": -0.17, "Ge9 2p": 0.09, "O143 1s": -0.02, "Ge130 2p": -0.05, "Ge10 2p": -0.03, "Ge107 2p": -0.05, "O149 1s": -0.02, "O177 1s": 0.14, "Ge4 2p": -0.03, "Ge123 2p": -0.12, "Ge8 2p": -0.06}}], "agreement_of_the_functionals_on_the_changes": {"margin": 0.1, "all methods": {"on_each_atom's_sign": {"agree": 3, "disagree": 0}, "on_each_pair's_order": {"agree": 3, "disagree": 0}}, "r²SCAN against HSE06": {"on_each_atom's_sign": {"agree": 3, "disagree": 0}, "on_each_pair's_order": {"agree": 3, "disagree": 0}, "mean_difference": 0.00667, "mean_absolute_difference_as_percent_of_the_mean_size": 2.9, "mean_absolute_difference_in_changes_between_atoms_as_percent_of_their_mean_size": 5.9}, "PBEsol against HSE06": {"on_each_atom's_sign": {"agree": 3, "disagree": 0}, "on_each_pair's_order": {"agree": 3, "disagree": 0}, "mean_difference": 0.0367, "mean_absolute_difference_as_percent_of_the_mean_size": 7.9, "mean_absolute_difference_in_changes_between_atoms_as_percent_of_their_mean_size": 7.8}}, "median minutes for one hole on 32 CPUs, with each functional starting from the last one's orbitals": {"PBEsol": 7.2, "r²SCAN": 11.4, "HSE06": 63.5}, "run_times": ["single points of the ground state in VASP, in PBEsol, then r²SCAN, then HSE06, 2 runs (192 to 193 atoms): 3,981 to 6,441 s each on 32 vCPUs (AMD EPYC).", "single points with a core hole in VASP, in PBEsol, then r²SCAN, then HSE06, 13 runs (192 to 193 atoms): 3,656 to 19,117 s each on 32 vCPUs (AMD EPYC, Intel Xeon).", "single points in VASP, with no result as it passed its time limit: 43,204 s on 32 vCPUs (AMD EPYC).", "single points with a core hole and no empty bands in VASP, from PBEsol's ground state, in PBEsol, then r²SCAN, then HSE06, 2 runs (193 atoms): 17,667 to 20,409 s each on 32 vCPUs (AMD EPYC).", "single points with a core hole and no empty bands in VASP, from PBEsol's ground state, in PBEsol, 2 runs (193 atoms): 688 to 823 s each on 32 vCPUs (AMD EPYC)."]}